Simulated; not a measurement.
{"formula": "Hg3SnH4", "space_group": "P-1", "property": "relaxed structure and formation energy", "method": {"name": "r²SCAN", "program": "dft", "known_error": "On compounds other than oxides and halides in our tests, it missed measured formation enthalpies by 0.06 eV per atom and volumes by 1.6% on average. Its competing phases and elements may have used any of our builds. Put on one zero, their energies agreed within 0.13 meV per atom in nine of ten, but about one magnetic run in fifty ended in another state."}, "notes": ["DFT took every step of the relaxation. No distortion of lower symmetry was looked for, except any that an order of spins or orbitals brings, so the crystal may be unstable against one.", "The values with spin–orbit coupling rest on a further run, with no atom moved. All the others leave it out.", "The hull is built from a list of measured and predicted phases of these elements, in the same method. Most of those were relaxed by a learned potential and then loosely by DFT, which in a few left the potential's cell as it was.", "The states at the Fermi level are averaged over about 0.1 eV.", "The formation energy leaves out zero-point energy, which matters with so much hydrogen.", "A label such as Hg1 counts that element's sites, in the structure's order.", "Our list of phases has no other structure of this formula, so none was compared."], "structure": {"cell": {"a": 3.124, "b": 5.672, "c": 8.876, "alpha": 100.9, "beta": 96.14, "gamma": 89.91}, "sites": [["Hg", "1a", 0, 0, 0], ["Hg", "2i", 0.4408, 0.499, 0.6629], ["Sn", "1e", 0.5, 0.5, 0], ["H", "2i", 0.1176, 0.954, 0.329], ["H", "2i", 0.1593, 0.0609, 0.393]], "relaxed_in": "r²SCAN", "before_relaxation": {"source": "a calculated one from the Alexandria database", "space_group": "P-1", "cell": {"a": 3.12, "b": 5.746, "c": 8.904, "alpha": 97.86, "beta": 96.59, "gamma": 94.63}, "sites": [["Hg", "1a", 0, 0, 0], ["Hg", "2i", 0.4095, 0.5099, 0.6631], ["Sn", "1e", 0.5, 0.5, 0], ["H", "2i", 0.1758, 0.9217, 0.3707], ["H", "2i", 0.1904, 0.0499, 0.3589]]}}, "values": {"formation_energy_eV_per_atom": 0.102, "energy_above_hull_meV_per_atom": 102, "cohesive_energy_eV_per_atom": 1.65, "band_gap_eV": 0.0, "states_at_fermi_level_per_eV_per_atom": 0.13, "unenhanced_sommerfeld_coefficient_mJ_per_K2_per_mol_of_atoms": 0.31, "density_g_per_cm3": 7.84, "volume_Å3_per_atom": 19.19, "magnetic_order": "none", "formation_energy_with_spin_orbit_eV_per_atom": 0.106, "band_gap_with_spin_orbit_eV": 0.0, "states_at_fermi_level_with_spin_orbit_per_eV_per_atom": 0.14, "dimensions_of_bonding": 3, "is_polar": false, "nearest_neighbours_Å": {"H–H": 0.75, "Hg–H": 2.92, "Hg–Sn": 2.98}, "neighbours": {"Hg1": "2 H at 2.96 Å, 2 Hg at 3.12 Å and 4 Sn at 3.24 Å", "Hg2": "5 H at 2.92 to 3.20 Å, 3 Hg (1 at 2.96 and 2 at 3.12 Å) and 1 Sn at 2.98 Å", "Sn": "6 Hg (2 at 2.98 and 4 at 3.24 Å) and 2 Sn at 3.12 Å", "H1": "1 H at 0.75 Å and 3 Hg (1 at 2.92, 1 at 2.96 and 1 at 3.12 Å)", "H2": "1 H at 0.75 Å and 3 Hg (1 at 2.94, 1 at 3.16 and 1 at 3.20 Å)"}, "lowest_mixture_of_other_formulas": [{"formula": "H2", "share_of_atoms": 0.5}, {"formula": "Hg", "share_of_atoms": 0.375}, {"formula": "Sn", "share_of_atoms": 0.125}], "energy_above_that_mixture_meV_per_atom": 102}, "notes_on_the_results": {"notes": ["Through its 2 H, Hg1 shares corners with 4 Hg (Hg–H–Hg 104 to 106°). Through its 5 H, Hg2 shares edges with 4 Hg, and corners with 2 Hg (Hg–H–Hg 104 to 106°). That count leaves out Sn.", "The formation energy is relative to solid Hg, grey Sn and H₂ molecules.", "No lower state came from starting with parallel or opposed spins."]}, "run_times": {"relaxation_and_ground_state": ["The learned potential PET-MAD, first guess at the structure, which DFT may not use (8 atoms): 18 s on 4 vCPUs (AMD EPYC).", "r²SCAN single point, 7 runs (8 atoms): from 17 s (220 k-points, light settings) to 25 s (80 k-points, spin-polarised) on 4 vCPUs (Intel Xeon), summing to 2.4 min.", "r²SCAN single point, 9 runs (spin-polarised, light settings): from 7 s (8 atoms, 220 k-points) to 16 s (16 atoms, 120 k-points) on 16 vCPUs (Intel Xeon), summing to 1.7 min.", "r²SCAN relaxation, 6 runs (8 atoms): from 18 s (288 k-points, 11 steps) to 68 s (288 k-points, 13 steps) on 16 vCPUs, summing to 4.3 min.", "r²SCAN single point with band energies (8 atoms, 312 k-points, bands at 754 k-points): 11 s on 16 vCPUs (AMD EPYC).", "r²SCAN single point with density of states (8 atoms, 135 k-points, 1,080-point k-mesh for the density of states): 10 s on 16 vCPUs (Intel Xeon).", "r²SCAN+SOC single point with density of states (8 atoms, 135 k-points, 1,080-point k-mesh for the density of states): 34 s on 16 vCPUs (Intel Xeon).", "Together these used 2.0 vCPU-hours."]}}